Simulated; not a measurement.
{"formula": "Rb2KInF6", "space_group": "I4/m", "property": "Seebeck coefficient against doping and temperature", "of": {"carriers": "holes"}, "method": {"name": "Boltzmann equation at a constant relaxation time, on HSE06's bands with spin–orbit coupling", "program": "The DFT code and BoltzTraP2 26.3.1", "known_error": "In our only tests with gaps over 1 eV in r²SCAN, on three oxides and TiCoSb, whose gaps reach 2.2 eV, it fell short of all 14 measured coefficients, typically by a third. Our tests had bands that were fitted to HSE06's levels at fewer k-points."}, "notes": ["Each mass is that of one parabolic band with as many holes and the same conductivity or Seebeck coefficient.", "The values without an axis are for grains of all orientations side by side.", "While one sign of carrier conducts, the coefficient depends on how the relaxation time changes with energy, and not on its length. The second set of values has scattering in proportion to the density of states, which in doped crystals missed measurements by more, nearly always falling short, and sometimes had the wrong sign.", "Doping only moves the Fermi level in the static crystal's bands, which is crude at 10²¹ per cm³. Phonon drag and polarons are left out, and whether the crystal can be so doped or so heated isn't calculated.", "The remaining notes are on the crystal's structure and ground state.", "The gap of a halide in r²SCAN is typically 25 to 35% too narrow, by our tests."], "caution": "Some of these results are doubtful; see the notes after them.", "values": {"net_doping_per_cm3": [1e+18, 1e+19, 1e+20, 1e+21], "seebeck_coefficient_microvolt_per_K": {"300 K": [830, 632, 433, 233], "600 K": [861, 663, 464, 264], "900 K": [880, 681, 482, 282]}, "seebeck_coefficient_with_scattering_by_density_of_states_microvolt_per_K": {"300 K": [830, 632, 433, 235], "600 K": [864, 666, 467, 267], "900 K": [880, 682, 484, 283]}, "seebeck_coefficient_by_axis_microvolt_per_K": {"a": {"300 K": [820, 621, 423, 222], "600 K": [849, 651, 452, 251], "900 K": [870, 672, 473, 273]}, "c": {"300 K": [857, 659, 460, 261], "600 K": [885, 686, 488, 287], "900 K": [896, 697, 498, 298]}}, "conductivity_over_relaxation_time_1e18_per_ohm_m_s": {"300 K": [0.0046, 0.046, 0.46, 4.5], "600 K": [0.0032, 0.032, 0.32, 3.1], "900 K": [0.0023, 0.023, 0.23, 2.2]}, "conductivity_over_relaxation_time_by_axis_1e18_per_ohm_m_s": {"a": {"300 K": [0.0051, 0.051, 0.5, 4.8], "600 K": [0.0032, 0.032, 0.32, 3.0], "900 K": [0.0022, 0.022, 0.22, 2.1]}, "c": {"300 K": [0.0038, 0.038, 0.38, 3.8], "600 K": [0.0033, 0.033, 0.32, 3.2], "900 K": [0.0025, 0.025, 0.25, 2.5]}}, "fermi_level_below_the_valence_band_top_eV": {"300 K": [-0.2, -0.14, -0.08, -0.02], "600 K": [-0.44, -0.33, -0.21, -0.08], "900 K": [-0.7, -0.52, -0.34, -0.16]}, "conductivity_mass_in_electron_masses": {"300 K": [6.1, 6.1, 6.1, 6.3], "600 K": [8.8, 8.8, 8.8, 9.1], "900 K": [12, 12, 12, 13]}, "seebeck_mass_in_electron_masses": {"300 K": [14, 14, 13, 13], "600 K": [8.6, 8.6, 8.6, 8.2], "900 K": [6.6, 6.6, 6.6, 6.4]}, "highest_power_factor_over_relaxation_time_1e10_W_per_m_K2_s": {"300 K": 24, "600 K": 22, "900 K": 18}, "doping_at_that_power_factor_per_cm3": {"300 K": 1e+21, "600 K": 1e+21, "900 K": 1e+21}, "seebeck_coefficient_at_that_power_factor_microvolt_per_K": {"300 K": 233, "600 K": 264, "900 K": 282}, "gap_of_these_bands_eV": 7.63}, "structure": {"cell": {"a": 6.35, "c": 9.264}, "sites": [["Rb", "4d", 0, 0.5, 0.25], ["K", "2a", 0, 0, 0], ["In", "2b", 0, 0, 0.5], ["F", "4e", 0, 0, 0.2748], ["F", "8h", 0.2148, 0.3396, 0]], "relaxed_in": "r²SCAN", "starting_structure": "a measured one from the Crystallography Open Database"}, "ground_state": {"method": "r²SCAN", "program": "dft", "energy_above_hull_meV_per_atom": 0, "magnetic_order": "none"}, "notes_on_the_results": {"notes": ["The holes are so heavy that they may hop rather than move in bands, which the calculation assumes.", "HSE06's levels were calculated at every k-point. A rough fit to them, from r²SCAN's bands, served only to choose the first of those k-points.", "The bands have a gap of 7.63 eV, against a gap of 6.36 eV in r²SCAN with spin–orbit coupling.", "Within 0.3 eV of their top, the valence bands have maxima at the zone-boundary point k = (0.5, 0, 0.5) (one valley), at the zone-boundary point k = (0.5, 0, 0.5) (4 valleys, 0.02 eV lower), at the zone-boundary point k = (0.5, 0, 0.5) (4 valleys, 0.19 eV lower), at a point near k = (0.21, 0.42, 0.01) (4 valleys, 0.25 eV lower) and further off at other points. Here k is in the reciprocal axes of the conventional cell. Valleys with a barrier of under 15 meV between them count as one. Where two bands cross, the interpolation can make the crossing look like a valley.", "The sums count the calculated bands' states within 1.2 eV of the band edges, with BoltzTraP2's limit on the Fermi function's argument (fd._FD_XMAX) set to 60. For the second set, our script finds the mean squared velocity at each energy in bins of 0.005 meV, on up to eight randomly shifted k-meshes.", "BoltzTraP2 interpolated the bands from 145 k-points that symmetry leaves distinct, and misses further points near the edges by about 1 meV. As a check, the sums were repeated with those further points in the interpolation, with other random shifts. That changes the given tables of Seebeck coefficients and conductivities by 2% or less, with a coefficient's size taken as at least 86 μV/K and at most 500.", "The highest power factor is sought among the dopings of 10¹⁷ to 10²¹ per cm³ that give the coefficient the carriers' own sign, and leave the Fermi level within 0.5 eV of the gap. At 300, 600 and 900 K it is still rising at one of those limits."]}, "run_times": {"this_property": ["r²SCAN+SOC single point with band energies, 5 runs (10 atoms, 4×4×4 k-mesh): from 6 s (bands at 6 k-points) to 31 s (bands at 71 k-points) on 16 vCPUs (Intel Xeon), summing to 77 s.", "r²SCAN+SOC single point with band energies (10 atoms, 4×4×4 k-mesh, bands at 3 k-points): 25 s on 4 vCPUs (Intel Xeon).", "Gaussian-process model of a hybrid's correction to the bands, 4 runs: 1 to 3 s each on 4 vCPUs (AMD EPYC), summing to 7 s.", "HSE06+SOC single point with band energies, 3 runs (10 atoms, 3×3×3 k-mesh, light settings): from 42 s (bands at 17 k-points) to 69 s (bands at 22 k-points) on 16 vCPUs (Intel Xeon), summing to 2.8 min.", "HSE06+SOC single point with band energies, 2 runs (10 atoms, 3×3×3 k-mesh, light settings): 66 s (bands at 14 k-points) and 25 min (bands at 211 k-points) on 16 vCPUs (Intel Xeon).", "BoltzTraP2, band interpolation and Boltzmann transport, 2 runs (10 atoms, 15 bands): 42 s (185 irreducible k-points) and 51 s (145 irreducible k-points) on 4 vCPUs (Intel Xeon).", "BoltzTraP2, band interpolation and search for valleys (10 atoms, 15 bands, 145 irreducible k-points): 3 s on 4 vCPUs (Intel Xeon).", "Together these used 8.3 vCPU-hours."]}}